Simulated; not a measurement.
{"material": "amorphous SiO₂/largely crystalline HfO₂ with an oxide layer of 75% Ga and 25% Sc", "family": "dipole layers between amorphous silica and largely crystalline hafnia", "design": {"dopant": "Sc", "codopant": "Ga", "share": 75}, "added_cations_1e14_per_cm2": {"Ga": 5.44, "Sc": 1.81}, "method": "Learned potentials made this structure. NEP89 quenched the two films, and PET-MAD relaxed them, and then, with every mass set to 25 u, melted the middle of the stack at 5000 K, held it at 3200 K for 4.5 ps, cooled it to 1400 K in 9 ps and then to 100 K, and relaxed it. r²SCAN at 500 eV (PAW, Γ point, dipole correction) then relaxed it for up to 12 steps, towards 0.12 eV/Å. Atoms tagged 0 stayed where the potentials put them, and those tagged 2 moved as one body. The undoped stacks' and crystalline oxides' values were calculated beforehand in the DFT code, with the same PAW files. A threshold shift is the vacuum step of a blank, which is the same stack with a layer of HfO₂, less this stack's.", "check_against_measurements": "This method missed its check: for six elements, differences between mean shifts were 0.32 V off, where 0.25 was allowed and predicting no change gives 0.44. That supports a large change's direction, and not its size. The other quantities are unchecked. No measured shift was compared for Ga. Measured with Sc alone, in other stacks: −0.05 V for a whole film of its oxide, with fixed charge taken out (Adachi et al., ECS Transactions 11(4), 157, 2007).", "limits": "There is no silicon channel, gate metal or fixed charge, and the layer was put at the interface by hand. The potentials have no explicit long-range electrostatics. PET-MAD's energies favour large dipoles more than r²SCAN's do, so it probably exaggerates differences between layers. The slab's free faces can set its gap. The melt's height is fixed by an assumed volume for each oxide, which the added thickness mostly repeats.", "note": "This is one small glass. Its step scatters from glass to glass by 0.6 to 1.2 V, depending on the layer, so only the mean of many is a prediction. A state's shares are as the DFT code divides it among the atoms, and another division would give other shares.", "zero_of_the_shifts": "The blank only adds HfO₂ to HfO₂, which should shift nothing, yet its vacuum step lies 0.26 ± 0.05 V from that of the stack with no layer, for an unknown cause. So the zero of these shifts is unsure by about that much, and those from the blank were mostly more negative than the measured ones.", "threshold_shift_of_all_cells_V": {"mean": 0.043, "standard_error": 0.068, "cells": 127, "mean_from_the_stack_with_no_layer": 0.308}, "r2SCAN": {"vacuum_step_hafnia_less_silica_eV": -0.416, "slab_gap_eV": 4.155, "highest_filled_state_shares": {"Si": 0.0, "O": 0.95, "Hf": 0.03, "Ga": 0.01, "Sc": 0.01}, "lowest_empty_state_shares": {"Si": 0.02, "O": 0.52, "Hf": 0.36, "Ga": 0.08, "Sc": 0.02}, "threshold_shift_V": 0.02, "largest_force_left_eV_per_angstrom": 0.106, "dopants": {"Ga": {"effective_coordination_number": 4.06, "oxygen_bond_angstrom": 1.856, "share_of_its_oxygens_on_Si": 0.48, "share_of_its_oxygens_on_Hf": 0.57}, "Sc": {"effective_coordination_number": 5.84, "oxygen_bond_angstrom": 2.148, "share_of_its_oxygens_on_Si": 0.46, "share_of_its_oxygens_on_Hf": 0.54}}, "Si_O_Si_bridges": 39, "oxygens_on_one_Si": 18, "O_O_bonds": 0}, "structure_from_the_learned_potentials": {"cell_angstrom": [10.5, 10.5, 30.0], "elements": "Si O O Si Si Si Si O O Si Si O Si O O O O O O Si O O Si O O O O Si O Si O Si O O O O O O Si O O O Si O Si O Si Si O Si O Si Si O O Si O O O O O O O Si O Si O O O O O O O O O O Hf O O O O O O Hf Hf O Hf Hf Hf Hf O Hf O O Hf Hf Hf O O O O O O Hf Hf O O O O O O O Hf O O Hf O O O O O Hf O Hf O O O O O O O Hf O Hf O Hf Hf O O O Hf O Hf Hf O O Ga Sc O Sc O O O Ga Ga Ga O O Ga O O O O Ga", "tags": "11100111110010101000110110011010100010101011100001110010100110110111010111121121121111111211121121112122112111212211122121112212122112112111221111111111111111111111", "positions_angstrom": [[9.519, 0.165, 13.71], [3.608, 8.222, 12.071], [1.421, 8.816, 10.77], [3.596, 3.694, 6.863], [5.059, 10.08, 8.682], [0.983, 5.546, 13.452], [2.925, 8.193, 10.589], [9.789, 4.218, 16.797], [7.725, 2.453, 17.592], [0.396, 6.44, 18.684], [6.963, 6.134, 8.45], [6.933, 4.547, 8.74], [10.376, 9.244, 11.012], [4.485, 0.013, 5.472], [7.365, 6.251, 11.807], [4.47, 0.942, 7.986], [8.455, 5.69, 15.172], [0.477, 1.61, 8.13], [4.698, 9.013, 7.535], [1.615, 8.083, 7.321], [3.063, 8.91, 14.465], [10.45, 5.893, 9.554], [4.222, 6.594, 6.815], [1.127, 5.129, 11.866], [7.622, 3.715, 11.087], [10.227, 4.294, 7.472], [6.672, 10.283, 8.849], [3.793, 9.469, 13.108], [5.171, 4.694, 10.838], [5.058, 1.201, 6.469], [0.35, 6.98, 13.902], [3.952, 9.093, 6.071], [9.992, 10.402, 9.943], [4.401, 7.62, 5.535], [2.312, 8.982, 6.112], [0.42, 6.954, 7.249], [1.606, 5.8, 17.823], [8.428, 6.353, 7.747], [4.513, 3.424, 9.941], [5.656, 6.439, 7.558], [10.247, 9.967, 12.462], [4.059, 3.789, 8.41], [3.845, 1.916, 12.374], [3.504, 2.601, 10.915], [7.17, 3.202, 9.606], [4.502, 2.638, 6.018], [7.608, 0.792, 7.95], [0.862, 3.185, 7.947], [8.03, 2.126, 8.822], [7.719, 7.635, 10.958], [6.557, 0.858, 15.851], [1.322, 5.329, 10.24], [9.959, 5.845, 7.988], [2.048, 3.235, 6.846], [9.32, 7.99, 10.922], [10.395, 0.1, 8.383], [6.981, 7.254, 9.58], [1.39, 3.783, 9.373], [3.802, 5.15, 6.214], [3.991, 9.297, 9.817], [3.203, 0.399, 12.506], [8.996, 0.065, 7.521], [0.038, 4.385, 14.126], [6.568, 4.807, 11.733], [0.916, 9.347, 8.122], [9.304, 4.283, 15.2], [5.77, 2.426, 9.767], [5.266, 9.858, 13.586], [6.688, 1.162, 6.634], [2.512, 6.56, 10.231], [2.917, 7.122, 7.73], [2.447, 5.766, 14.268], [3.451, 8.085, 20.993], [4.847, 3.459, 20.024], [6.952, 9.827, 18.364], [6.686, 0.19, 24.528], [8.506, 4.18, 18.396], [9.23, 0.212, 17.288], [8.616, 5.966, 22.888], [9.748, 7.156, 17.85], [8.345, 3.1, 14.724], [9.88, 3.926, 22.146], [5.407, 2.013, 12.737], [8.335, 0.955, 18.85], [1.811, 3.779, 17.591], [7.488, 7.852, 14.148], [2.409, 0.953, 18.87], [5.657, 5.416, 19.639], [0.194, 2.282, 21.189], [5.214, 5.766, 23.397], [6.419, 4.322, 18.118], [5.513, 2.2, 21.503], [1.131, 7.461, 19.72], [3.527, 9.357, 23.356], [5.56, 9.984, 19.817], [10.273, 5.87, 21.59], [7.553, 7.544, 22.182], [3.909, 0.798, 20.473], [4.11, 1.099, 17.596], [2.302, 0.583, 15.497], [6.598, 4.767, 24.371], [5.28, 5.966, 15.344], [0.318, 7.467, 22.652], [5.446, 9.808, 23.337], [3.126, 7.485, 19.11], [6.65, 8.367, 20.456], [7.36, 2.632, 22.438], [6.163, 5.979, 21.59], [3.588, 5.66, 19.925], [9.149, 7.478, 20.772], [1.938, 2.429, 22.272], [7.684, 5.987, 19.221], [2.69, 0.501, 22.1], [6.012, 7.836, 23.508], [5.365, 8.978, 16.191], [8.136, 8.019, 18.907], [1.823, 9.877, 17.776], [6.332, 0.222, 21.72], [4.572, 4.053, 22.374], [6.352, 1.427, 19.556], [3.46, 6.497, 23.9], [2.986, 4.149, 21.132], [3.786, 3.922, 17.306], [0.417, 10.45, 16.344], [8.495, 9.223, 22.799], [9.839, 0.758, 22.243], [1.1, 1.836, 17.599], [8.851, 2.353, 24.477], [9.14, 9.782, 19.809], [1.787, 5.592, 21.865], [4.407, 1.243, 22.924], [6.703, 2.1, 14.276], [10.24, 5.178, 19.541], [8.128, 0.882, 23.358], [0.038, 1.248, 14.429], [10.137, 9.251, 21.541], [8.252, 4.009, 23.573], [1.945, 3.084, 19.671], [1.194, 0.571, 20.435], [9.266, 2.624, 19.678], [2.41, 7.625, 22.655], [1.405, 9.556, 22.404], [5.592, 2.562, 17.477], [3.543, 9.807, 16.518], [1.932, 3.507, 15.646], [3.032, 2.816, 13.492], [1.742, 2.049, 14.555], [9.324, 7.657, 15.459], [4.042, 9.294, 18.685], [3.823, 4.289, 15.193], [5.123, 6.9, 18.386], [9.304, 9.661, 14.957], [0.689, 8.465, 15.962], [7.064, 9.723, 16.443], [5.012, 7.222, 16.598], [6.832, 6.108, 14.31], [3.155, 7.666, 16.713], [6.322, 4.587, 13.318], [6.922, 9.338, 13.202], [7.952, 0.535, 13.347], [6.964, 8.928, 11.479], [5.403, 3.058, 15.51], [7.821, 8.099, 16.814], [1.996, 7.489, 15.067]]}, "structure_after_r2SCAN": {"cell_angstrom": [10.5, 10.5, 30.0], "elements": "Si O O Si Si Si Si O O Si Si O Si O O O O O O Si O O Si O O O O Si O Si O Si O O O O O O Si O O O Si O Si O Si Si O Si O Si Si O O Si O O O O O O O Si O Si O O O O O O O O O O Hf O O O O O O Hf Hf O Hf Hf Hf Hf O Hf O O Hf Hf Hf O O O O O O Hf Hf O O O O O O O Hf O O Hf O O O O O Hf O Hf O O O O O O O Hf O Hf O Hf Hf O O O Hf O Hf Hf O O Ga Sc O Sc O O O Ga Ga Ga O O Ga O O O O Ga", "tags": "11100111110010101000110110011010100010101011100001110010100110110111010111121121121111111211121121112122112111212211122121112212122112112111221111111111111111111111", "positions_angstrom": [[9.352, 0.112, 13.67], [3.579, 8.173, 12.047], [1.383, 8.794, 10.786], [3.596, 3.694, 6.863], [5.059, 10.08, 8.682], [0.814, 5.485, 13.43], [2.891, 8.174, 10.575], [9.619, 4.101, 16.774], [7.498, 2.334, 17.544], [0.12, 6.33, 18.671], [6.963, 6.134, 8.45], [6.933, 4.547, 8.74], [10.335, 9.227, 11.003], [4.485, 0.013, 5.472], [7.35, 6.216, 11.753], [4.47, 0.942, 7.986], [8.274, 5.62, 15.217], [0.477, 1.61, 8.13], [4.698, 9.013, 7.535], [1.615, 8.083, 7.321], [2.871, 8.847, 14.403], [10.421, 5.882, 9.553], [4.222, 6.594, 6.815], [1.035, 5.09, 11.85], [7.588, 3.688, 11.096], [10.227, 4.294, 7.472], [6.672, 10.283, 8.849], [3.671, 9.419, 13.097], [5.138, 4.671, 10.829], [5.058, 1.201, 6.469], [0.175, 6.925, 13.865], [3.952, 9.093, 6.071], [9.991, 10.402, 9.939], [4.401, 7.62, 5.535], [2.312, 8.982, 6.112], [0.42, 6.954, 7.249], [1.373, 5.713, 17.85], [8.428, 6.353, 7.747], [4.491, 3.401, 9.94], [5.656, 6.439, 7.558], [10.145, 9.935, 12.451], [4.059, 3.789, 8.41], [3.716, 1.864, 12.339], [3.45, 2.57, 10.876], [7.155, 3.196, 9.606], [4.502, 2.638, 6.018], [7.608, 0.792, 7.95], [0.862, 3.185, 7.947], [8.03, 2.126, 8.822], [7.686, 7.617, 10.947], [6.332, 0.748, 15.832], [1.286, 5.314, 10.239], [9.959, 5.845, 7.988], [2.048, 3.235, 6.846], [9.284, 7.978, 10.884], [10.395, 0.1, 8.383], [6.956, 7.275, 9.555], [1.39, 3.783, 9.373], [3.802, 5.15, 6.214], [3.962, 9.288, 9.806], [3.098, 0.336, 12.448], [8.996, 0.065, 7.521], [-0.181, 4.344, 14.069], [6.537, 4.792, 11.725], [0.916, 9.347, 8.122], [9.121, 4.213, 15.178], [5.756, 2.414, 9.764], [5.135, 9.812, 13.601], [6.688, 1.162, 6.634], [2.469, 6.54, 10.219], [2.917, 7.122, 7.73], [2.256, 5.687, 14.262], [3.138, 7.936, 20.978], [4.528, 3.314, 20.0], [6.673, 9.718, 18.329], [6.36, 0.048, 24.499], [8.254, 4.057, 18.359], [8.997, 0.068, 17.285], [8.29, 5.824, 22.859], [9.483, 7.037, 17.815], [8.155, 3.026, 14.728], [9.554, 3.784, 22.117], [5.268, 1.97, 12.723], [8.054, 0.834, 18.81], [1.517, 3.685, 17.518], [7.287, 7.768, 14.15], [2.124, 0.903, 18.862], [5.361, 5.265, 19.611], [-0.141, 2.136, 21.196], [4.887, 5.624, 23.368], [6.161, 4.147, 18.137], [5.192, 2.063, 21.475], [0.823, 7.362, 19.715], [3.2, 9.215, 23.327], [5.266, 9.859, 19.771], [9.949, 5.732, 21.572], [7.226, 7.402, 22.152], [3.606, 0.648, 20.446], [3.871, 0.952, 17.622], [2.105, 0.505, 15.472], [6.272, 4.625, 24.342], [5.067, 5.849, 15.344], [-0.008, 7.325, 22.623], [5.12, 9.666, 23.308], [2.836, 7.33, 19.093], [6.344, 8.23, 20.407], [7.034, 2.49, 22.409], [5.852, 5.831, 21.56], [3.308, 5.53, 19.94], [8.824, 7.334, 20.75], [1.612, 2.287, 22.243], [7.392, 5.866, 19.163], [2.364, 0.359, 22.071], [5.685, 7.695, 23.479], [5.089, 8.859, 16.167], [7.853, 7.894, 18.873], [1.57, 9.826, 17.763], [6.005, 0.08, 21.691], [4.246, 3.911, 22.345], [6.078, 1.312, 19.531], [3.133, 6.356, 23.87], [2.669, 4.015, 21.11], [3.522, 3.779, 17.268], [0.172, 10.408, 16.319], [8.168, 9.081, 22.77], [9.512, 0.616, 22.214], [0.828, 1.751, 17.522], [8.524, 2.211, 24.448], [8.836, 9.659, 19.794], [1.46, 5.45, 21.836], [4.08, 1.102, 22.895], [6.529, 2.005, 14.279], [9.95, 5.061, 19.507], [7.802, 0.74, 23.329], [-0.153, 1.201, 14.407], [9.814, 9.101, 21.52], [7.926, 3.867, 23.544], [1.683, 2.973, 19.594], [0.899, 0.468, 20.402], [8.986, 2.499, 19.652], [2.083, 7.483, 22.626], [1.078, 9.414, 22.375], [5.328, 2.432, 17.449], [3.279, 9.702, 16.519], [1.7, 3.432, 15.578], [2.861, 2.729, 13.45], [1.569, 1.955, 14.509], [9.12, 7.6, 15.47], [3.796, 9.1, 18.65], [3.617, 4.197, 15.177], [4.81, 6.712, 18.343], [9.102, 9.597, 14.896], [0.47, 8.417, 15.94], [6.764, 9.598, 16.418], [4.719, 7.111, 16.572], [6.642, 6.039, 14.369], [2.876, 7.557, 16.655], [6.236, 4.573, 13.295], [6.784, 9.272, 13.204], [7.791, 0.492, 13.306], [6.925, 8.899, 11.483], [5.198, 2.963, 15.484], [7.573, 8.005, 16.783], [1.769, 7.446, 15.011]]}, "run_times": ["melt and quench of 2 cells with the learned potential PET-MAD, 64 runs (164 atoms): 2,055 to 5,384 s each on 4 vCPUs (AMD EPYC, Intel Xeon).", "r²SCAN relaxation, 128 runs (164 atoms): 103 to 858 s each on 16 vCPUs (AMD EPYC, Intel Xeon).", "HSE06 single point, 4 runs (164 atoms): 388 to 704 s each on 16 vCPUs (AMD EPYC, Intel Xeon)."]}